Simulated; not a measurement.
{"formula": "Cs2ReF6", "space_group": "P-3m1", "property": "electric field gradients and quadrupole couplings", "method": {"name": "r²SCAN", "program": "dft", "known_error": "In our tests on 74 crystals, none a known magnet or with a U, 83 quadrupole couplings lay typically 10% from the measured ones, but small ones can be far off, and in four salts with nearly degenerate d orbitals Fe's Mössbauer splittings were mostly 1.6 to 3 times too large."}, "notes": ["The gradients are for atoms at rest. Vzz is the tensor's principal value of largest size. A coupling is the size of eQVzz/h, for the isotope's tabulated quadrupole moment Q (Stone, IAEA, INDC(NDS)-0833, 2021). The gradients are calculated with harder PAW data than usual, which can change the gradients at elements other than Re by about a tenth.", "Spin–orbit coupling is left out, which can move the gradients at and beside Re. In our tests it moved some heavy elements' by next to nothing, and Bi's in Bi₂Se₃ by over half.", "The gradients are those of the magnetic state, whose order, uneven filling of the orbitals or slight distortion can give a site a gradient or an asymmetry that the structure's symmetry forbids. Where it makes a site's atoms differ, the largest is given. An NQR line leaves out the hyperfine field of that order, which would split it.", "The remaining notes are on the crystal's structure and ground state.", "With spin–orbit coupling a gap in r²SCAN is usually too narrow, so it needn't be nearer the real one than the gap without.", "The magnetic orders were compared without spin–orbit coupling, which is strong on Re, and can change which is lowest.", "r²SCAN can choose the wrong magnetic order, or give one to a crystal that really has none."], "caution": "The crystal's structure or ground state is in some doubt; see the notes after the results.", "values": {"sites": {"Cs": {"Vzz_1e21_V_per_m2": 0.34, "asymmetry": 0.01, "isotope": "133Cs", "quadrupole_coupling_size_MHz": 0.028, "highest_NQR_line_MHz": 0.006}, "Re": {"Vzz_1e21_V_per_m2": 5.5, "asymmetry": 0.0, "Vzz_axis": "along c", "isotope": "187Re", "quadrupole_coupling_size_MHz": 258, "highest_NQR_line_MHz": 77.4}, "F": {"Vzz_1e21_V_per_m2": 10.6, "asymmetry": 0.06}}}, "structure": {"cell": {"a": 6.298, "c": 4.961}, "sites": [["Cs", "2d", "1/3", "2/3", 0.2969], ["Re", "1a", 0, 0, 0], ["F", "6i", 0.1511, 0.8489, 0.7841]], "relaxed_in": "r²SCAN", "starting_structure": "a calculated one from the Materials Project"}, "ground_state": {"method": "r²SCAN", "program": "dft", "energy_above_hull_meV_per_atom": 0, "magnetic_order": "antiferromagnetic"}, "notes_on_the_results": {"notes": ["By Löwdin's projections, Re's d orbitals hold 4.70 electrons, and dxy + dx²−y² − (dxz + dyz)/2 − dz² is −0.05, with z along the axis of Vzz. These counts move charge from anions to cations, so they compare only between sites with like neighbours, and to about 0.03 electron. A positive imbalance makes Vzz more positive, but uneven p orbitals, which aren't counted, often outweigh it.", "The remaining notes are on the crystal's structure and ground state.", "Without a U, the gap in r²SCAN of a compound with moments on an open d shell can be several times too narrow."]}, "run_times": {"this_property": ["r²SCAN single point with electric field gradients (18 atoms, 144 k-points, spin-polarised, 800 eV cutoff): 1.9 min on 16 vCPUs (Intel Xeon).", "r²SCAN single point (18 atoms, 144 k-points, spin-polarised): 41 s on 16 vCPUs (Intel Xeon).", "Together these used 41 vCPU-minutes."]}}